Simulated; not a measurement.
{"film": "amorphous InGaZnO₄ of low density (5.53 g/cm³)", "defect": "an oxygen vacancy", "method": "Plane-wave PAW DFT in VASP 6.6.1, with the potentials In_d, Ga_d_GW, Zn, O and H, at 450 eV, in a periodic amorphous cell of about 72 metal atoms, made self-consistent at the one k-point (¼, ¼, ¼). Each run begins with a rough one in PBEsol, which in a charged cell gives a BRMIX warning, as it starts from neutral atoms. Every run is a single point at a structure that r²SCAN relaxed in our DFT code, in a cell that a learned potential had quenched. A defect's structure is a minimum from a search about one site. It needn't be the lowest there, nor its charge the stable one. The cell has one defect for about 100 O, and a uniform background cancels any charge. Its O are matched to the perfect film's by the least movement, which also names any vacant site, and a distance from the defect is from the nearest of that site and its H. The O K edge is the absorption of X-rays by one O's 1s electron, in the dipole approximation, as the mean of three polarisations. The cell is made self-consistent, without spin, with a whole 1s electron or half of one taken from that O and from the cell, in the meta-GGA r²SCAN or LAK. With that density held, the empty levels are found at four special k-points. A line's energy is its level, plus the cost in total energy of the whole hole in the same functional, plus one constant for each method, which puts crystalline ZnO's highest peak at 537.6 eV, the median of seven published spectra, which span 1.1 eV. Lines are Gaussians, 1 eV wide at half height, and there are no vibrations or excitations of a second electron. Everything is for 528 to 548 eV. The edge is where the cross-section first reaches 0.25 Mb, the mean energy is weighted by it, and a peak is a maximum that stands out by 3% of the highest. An initial-state shift is the depth of r²SCAN's 1s level with no hole, less the mean in the perfect cell. For that, the levels of the half of the atoms that lie furthest from the defect are aligned with the perfect cell's. The O is the hydroxyl's, or at a vacancy the one within 4 Å whose level the vacancy changes most, up or down. It's compared with the O at the same site of the perfect film. A film's spectrum would be the mean over all its O. The initial-state shifts aren't corrected for the charged defect's periodic images or background. In, Ga and Zn count as bonded to O within 2.65, 2.35 and 2.5 Å, and to H within 2.45, 2.2 and 2.25, and H to O within 1.3.", "film's_making": "The film is modelled by 8 cubic, periodic and stoichiometric cells of 168 atoms, with no surface and no hydrogen of their own. A learned potential cooled each from a melt, at 10 K/ps from 1,900 to 700 K, in a swollen box that it then released, which left it less dense, with wider voids. r²SCAN relaxed the cells to zero pressure, though a cube keeps a shear stress of about 1 GPa, and aged them: it put a vacancy (neutral, and +2) or a proton at each O, or a hydride beside each metal atom, relaxed, undid that and relaxed again, and kept any form that was over 0.04 eV lower with no O–O or metal–metal bond. A wider search can still find lower ones. A sputtered or ALD film isn't made so, and its structure may differ.", "known_errors": "At three sites in r²SCAN with a whole hole, a 3×3×3 mesh in place of the four k-points changed the cross-section by 1% on average, and moved the edge and peaks by at most 0.1 eV, though a faint peak can come or go. No larger cell was tried, and no second code has repeated a spectrum.", "lab_check": "Six measured peaks of crystalline β-Ga₂O₃, In₂O₃ and Mg(OH)₂ were compared with our nearest ones. On the scale that we had fixed beforehand, from the highest peaks of ZnO and MgO, r²SCAN's with a whole hole were 1.0 eV off on average, or 30% of the peaks' spacing, which misses our bar of 15%. That matched different peaks of MgO, so after seeing the spectra we set the scale here on ZnO alone. On it the miss is 0.5 eV (15%) with a whole hole in either functional, which is no fresh test. Half a hole does as well on the oxides, but gives no separate first peak in the hydroxide. The heights weren't checked, and we found no measured spectrum of a film like these or of a defect.", "series": "O K edges: oxygen vacancies in amorphous InGaZnO₄ of low density (5.53 g/cm³)", "cell": {"name": "cell 1, site 110", "atoms_with_no_defect": "In24 Ga24 Zn24 O96", "side_Å": 13.11, "film's_density_g/cm³": 5.53}, "charge": "+2", "metals_about_the_vacant_site_in_the_perfect_film": "InZn3", "atoms_within_4_Å_of_the_defect_or_described_below,_by_their_numbers_in_this_cell,_xyz_in_Å": "the vacant site: 0.00 0.00 0.00; Zn 53: 1.40 -1.21 0.94; In 15: -0.86 -1.39 -1.52; O 143: 2.26 0.48 0.14; O 155: 0.72 -2.32 -0.45; O 82: -1.45 0.57 -2.01; Zn 48: 1.44 1.92 1.17; Zn 49: -0.13 2.02 -1.91; O 89: 0.22 2.77 -0.18; O 140: -2.35 -1.75 -0.02; O 162: -2.15 0.68 1.94; O 90: 1.18 -0.65 2.83; Ga 46: 2.76 0.52 -1.65; Ga 44: -3.19 -0.42 0.96; Zn 64: -1.47 2.85 1.23; O 129: 1.65 1.52 -2.65; O 120: 0.16 2.42 2.57; O 97: 2.73 -1.19 -2.38; Zn 58: -3.12 1.67 -1.49; O 159: 3.30 -1.63 1.43", "O": "atom 143", "is": "the most changed O within 4 Å", "neighbours_(and_how_many_O_each_metal_has)": "Ga at 1.86 Å (4 O), Zn at 1.94 Å (4 O), Zn at 2.06 Å (4 O), Zn at 2.09 Å (5 O)", "from_the_defect_Å": 2.32, "in_the_perfect_film": "Ga at 1.80 Å (4 O), Zn at 1.87 Å (4 O), Zn at 1.97 Å (4 O)", "moved_from_there_Å": 0.53, "initial-state_shift_in_r²SCAN_eV": 0.71, "of_which_the_change_from_the_perfect_film_eV": 1.0, "absorption_in_the_perfect_film": {"cross-section_in_Mb_at_every_0.5_eV_from_528_eV": {"r²SCAN, whole hole": "0.00 0.00 0.00 0.00 0.00 0.01 0.04 0.10 0.21 0.36 0.50 0.59 0.72 0.84 0.93 1.12 1.15 0.92 0.78 0.72 0.73 0.74 0.64 0.57 0.54 0.48 0.43 0.43 0.47 0.47 0.44 0.43 0.42 0.41 0.41 0.43 0.41 0.38 0.39 0.38 0.37", "r²SCAN, half a hole": "0.00 0.00 0.00 0.00 0.01 0.03 0.07 0.13 0.22 0.32 0.39 0.48 0.57 0.64 0.84 1.15 1.17 1.00 0.93 0.96 1.01 0.95 0.84 0.78 0.70 0.60 0.55 0.58 0.59 0.56 0.54 0.52 0.52 0.50 0.52 0.51 0.48 0.47 0.46 0.44 0.40", "LAK, whole hole": "0.00 0.00 0.00 0.00 0.00 0.02 0.05 0.11 0.23 0.38 0.50 0.59 0.72 0.85 0.95 1.14 1.10 0.84 0.72 0.70 0.70 0.67 0.59 0.55 0.52 0.44 0.40 0.41 0.46 0.46 0.43 0.41 0.40 0.41 0.41 0.42 0.39 0.37 0.38 0.37 0.35"}, "peaks_in_eV_(and_Mb)": {"r²SCAN, whole hole": "535.8 (1.18), 542.2 (0.48)", "r²SCAN, half a hole": "535.7 (1.21), 538.0 (1.02), 541.8 (0.59)", "LAK, whole hole": "535.7 (1.17), 542.2 (0.47)"}, "edge_eV": {"r²SCAN, whole hole": 532.15, "r²SCAN, half a hole": 532.16, "LAK, whole hole": 532.08}, "mean_energy_eV": {"r²SCAN, whole hole": 538.9, "r²SCAN, half a hole": 539.3, "LAK, whole hole": 538.83}}, "absorption_with_the_defect": {"cross-section_in_Mb_at_every_0.5_eV_from_528_eV": {"r²SCAN, whole hole": "0.00 0.00 0.00 0.00 0.00 0.00 0.00 0.02 0.10 0.25 0.42 0.64 0.94 1.22 1.20 1.00 0.96 0.94 0.89 0.83 0.73 0.66 0.67 0.64 0.50 0.45 0.49 0.51 0.50 0.51 0.51 0.47 0.45 0.44 0.41 0.37 0.35 0.34 0.32 0.33 0.33", "r²SCAN, half a hole": "0.00 0.00 0.00 0.00 0.00 0.00 0.02 0.07 0.16 0.25 0.35 0.51 0.76 1.01 1.05 1.09 1.12 1.09 1.08 1.04 0.91 0.87 0.94 0.85 0.68 0.63 0.62 0.61 0.64 0.66 0.62 0.58 0.57 0.55 0.50 0.46 0.43 0.39 0.40 0.41 0.38", "LAK, whole hole": "0.00 0.00 0.00 0.00 0.00 0.00 0.01 0.04 0.14 0.30 0.47 0.69 0.96 1.14 1.08 0.98 0.94 0.91 0.88 0.79 0.69 0.64 0.63 0.55 0.45 0.44 0.48 0.49 0.50 0.51 0.49 0.44 0.43 0.43 0.40 0.36 0.34 0.33 0.31 0.32 0.33"}, "peaks_in_eV_(and_Mb)": {"r²SCAN, whole hole": "534.7 (1.25), 542.7 (0.51)", "r²SCAN, half a hole": "535.9 (1.12), 539.0 (0.94), 542.4 (0.66)", "LAK, whole hole": "534.6 (1.15), 542.6 (0.51)"}, "edge_eV": {"r²SCAN, whole hole": 532.51, "r²SCAN, half a hole": 532.51, "LAK, whole hole": 532.34}, "mean_energy_eV": {"r²SCAN, whole hole": 538.81, "r²SCAN, half a hole": 539.21, "LAK, whole hole": 538.74}}, "change_from_the_perfect_film_eV": {"edge": {"r²SCAN, whole hole": 0.35, "r²SCAN, half a hole": 0.35, "LAK, whole hole": 0.26}, "mean energy": {"r²SCAN, whole hole": -0.09, "r²SCAN, half a hole": -0.09, "LAK, whole hole": -0.09}}, "run_times": ["r²SCAN ground state, with core levels and field gradients, in VASP, 2 runs (167 to 168 atoms): 932 to 1,008 s each on 16 vCPUs (AMD EPYC).", "r²SCAN single point with a core hole, and its absorption at that density, in VASP, 2 runs (167 to 168 atoms): 2,265 to 2,581 s each on 16 vCPUs (AMD EPYC).", "r²SCAN single point with half a core hole, and its absorption at that density, in VASP, 2 runs (167 to 168 atoms): 2,146 to 2,365 s each on 16 vCPUs (Intel Xeon).", "LAK single point with a core hole, and its absorption at that density, in VASP, 2 runs (167 to 168 atoms): 2,327 to 3,649 s each on 16 vCPUs (AMD EPYC).", "LAK ground state, with core levels and field gradients, in VASP, 2 runs (167 to 168 atoms): 797 to 863 s each on 16 vCPUs (AMD EPYC)."]}